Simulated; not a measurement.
{"title": "Diffusion of Mn through OsAl, by Os vacancies", "series": ["Guests in OsAl, on the Os site", "Mn in intermetallic compounds, on a host atom's site"], "method": "Plane-wave PAW DFT in our DFT code, in a neutral periodic cell of the ideal crystal, of fixed size, at 0 K, with no zero-point energy or spin–orbit coupling. The learned potential PET-MAD-S 1.6 proposed starting structures, and gives none of the values. r²SCAN relaxed them with quicker settings: a 2×2×2 k-mesh, a smearing of 0.2 eV, coarser grids, larger cores for a host's late metals, and plane waves that fade out around 390 eV. r²SCAN's energies are single points at those structures, on a 5×5×5 mesh (interpolated from a coarser one) with that cutoff at 570 eV and a search for lower electronic and magnetic states, and are extrapolated from a smearing of 0.1 eV to none. PBEsol, RPBE and optB86b-vdW gave single points on the coarse mesh, with spin only where r²SCAN has moments and with those structures stretched to each one's own lattice, and take r²SCAN's correction for the mesh.", "search": "The potential found 7 forms and tried 45 paths between them. r²SCAN then made 8 relaxations, screened the saddles that could matter by single points, and made 4 climbing-image elastic bands, from bent starts. No saddle's vibrations were calculated. The search allows one vacancy, within 5.4 Å of the guest, and at most one host atom on a wrong site, so it leaves out clusters of vacancies. This is diffusion through the perfect lattice, while in a real film grain boundaries are often much faster.", "definitions": "The migration barrier is the highest saddle of the lowest path found on which the guest can travel without end, over the defect's lowest form. The pair has to travel as a whole, so the vacancy must also get round the guest, or leave it and come back. A binding energy is positive where the two attract. The activation energies are the highest saddle over the lone guest on its site, with and without the cost of making the vacancy, and hold at low temperature while few guests are paired. But where a vacancy costs less than the binding energy, most guests on these sites are paired in equilibrium, so the one with equilibrium vacancies counts from the pair, and equals the migration barrier. Clusters aren't allowed for. A guest that prefers another sort of site has to pay that difference too. A removed host atom goes to a reservoir at either of two limits. Each is where the host meets that pure element (hexagonal close-packed Os; face-centred cubic Al) or, if that comes first, where the other element's vacancies cost nothing. Each method has its own limits, which are named as in r²SCAN. These are outer bounds, which ignore antisites, the host's other compounds and any that the guest would form. A relaxation volume is by how much the defect would swell a free crystal, and directions are on the conventional cell's three axes.", "known_errors": "Against measurements, the main method's activation energies with equilibrium vacancies, taken at a pure element's chemical potential or midway between the two and not at these records' narrower limits, were 51% off on average (2.25 eV, and at worst 101% too high, for Mo in MoSi₂) for 10 cases in TiC, ZrC, NbC, NiAl, MoSi₂, TiSi₂, CoSi₂ and TiN, and 9 were too high. That misses our mark for the values. The other functionals erred alike. The cell's size and the search's limits explain a part. The rest, which wasn't tested, is probably that real samples are off stoichiometry, and diffuse by clusters of defects or along boundaries. So diffusion in a real film may be many decades faster. The barrier wasn't checked apart from the other terms. In tests, a final mesh 1.6 times as dense moved 9 barriers by 0.01 eV on average (0.4% of their size, and 0.03 eV at most), and 21 vacancies' formation energies by 0.03 eV on average (1.4% of their size, and 0.13 eV at most). Cells of twice the size moved 14 barriers by 0.09 eV on average (3.0% of their size, and 0.39 eV at most), and 12 vacancies' formation energies by 0.07 eV on average (2.3% of their size, and 0.29 eV at most). VASP in our DFT code's place moved 7 barriers by 0.01 eV on average (0.3% of their size, and 0.02 eV at most), and 4 vacancies' formation energies by 0.01 eV on average (0.3% of their size, and 0.02 eV at most). The search can miss a lower path or form. Of 53 routes that a test searched again, twice as hard and with other potentials, 4 ended with a saddle or a resting form over 0.1 eV lower, and 2 with one that much higher, by up to 23% of the barrier. Binding energies are less sure in proportion. The denser mesh moved 7 of them by 0.03 eV on average (9% of their size, and 0.06 eV at most), and the larger cells moved 10 by 0.04 eV (10%, and 0.14 eV at most).", "doubts": ["Some of these results are doubtful; see the notes after them."], "host": {"name": "OsAl", "structure": "CsCl type", "space_group": "Pm-3m (221)", "r²SCAN lattice constants, Å": [2.998, 2.998, 2.998], "r²SCAN bulk modulus, GPa": 253, "supercell": "108 sites, at least 12.72 Å from their images", "formation energy, eV per atom": {"r²SCAN": -0.44, "PBEsol": -0.35, "RPBE": -0.36, "optB86b-vdW": -0.37}, "r²SCAN mean Bader charges, e": {"Os": -2.29, "Al": 2.29}, "r²SCAN chemical potentials, in eV from the pure elements'": {"Os-rich": {"Os": 0.0, "Al": -0.89}, "Al-rich": {"Os": -0.89, "Al": 0.0}}}, "values": {"migration barrier, eV": {"r²SCAN": 2.93, "PBEsol": 3.01, "RPBE": 2.78, "optB86b-vdW": 2.82}, "vacancy's formation energy, eV": {"against pure Os": {"r²SCAN": 1.46, "PBEsol": 1.39, "RPBE": 1.25, "optB86b-vdW": 1.36}, "Os-rich": {"r²SCAN": 1.46, "PBEsol": 1.39, "RPBE": 1.25, "optB86b-vdW": 1.36}, "Al-rich": {"r²SCAN": 0.57, "PBEsol": 0.69, "RPBE": 0.53, "optB86b-vdW": 0.63}}, "activation energy with equilibrium vacancies, eV": {"Os-rich": {"r²SCAN": 4.3, "PBEsol": 4.33, "RPBE": 3.97, "optB86b-vdW": 4.11}, "Al-rich": {"r²SCAN": 3.41, "PBEsol": 3.63, "RPBE": 3.24, "optB86b-vdW": 3.37}}, "binding energy of the lowest pair, eV": {"r²SCAN": 0.09, "PBEsol": 0.06, "RPBE": 0.07, "optB86b-vdW": 0.07}, "activation energy at a fixed concentration of vacancies, eV": {"r²SCAN": 2.84, "PBEsol": 2.94, "RPBE": 2.71, "optB86b-vdW": 2.75}, "r²SCAN binding energy of a pair 5.19 Å apart, partly with the quicker settings, eV": 0.01, "the path's highest hop that moves the guest": {"in which": "an atom of Al moves 2.49 Å and the guest moves 2.48 Å", "its top over the lowest pair, eV": {"r²SCAN": 2.34, "PBEsol": 2.26, "RPBE": 2.11, "optB86b-vdW": 2.19}}, "directions": "That barrier is for travel in all three dimensions.", "agreement": "r²SCAN, PBEsol, RPBE and optB86b-vdW put the migration barrier from 2.78 to 3.01 eV, a spread of 8% of r²SCAN's value."}, "rates": {"about": "Each is log₁₀ of a rate in s⁻¹, as ν exp(−E/kT) with that functional's energy. ν is 2.9 THz, the frequency in a sine-shaped well of the limiting hop's r²SCAN height, length and mass. That leaves out the entropy and the number of equivalent hops, which can add two or more decades, and an error of 0.1 eV is 0.75 decades at 400 °C.", "one pair's passages over the highest saddle": {"100 °C": {"r²SCAN": -27.1, "PBEsol": -28.2, "RPBE": -25.1, "optB86b-vdW": -25.6}, "400 °C": {"r²SCAN": -9.5, "PBEsol": -10.1, "RPBE": -8.4, "optB86b-vdW": -8.7}, "800 °C": {"r²SCAN": -1.3, "PBEsol": -1.7, "RPBE": -0.6, "optB86b-vdW": -0.8}}}, "the lowest form, in r²SCAN": {"form": "The guest is on a site of Os, 0.11 Å from its centre. Empty site: Os (3.1 Å from the guest).", "guest's nearest atoms' distances, Å": {"Al": [2.62, 2.62, 2.62, 2.62, 2.74, 2.74, 2.74, 2.74], "Os": [2.86, 2.91, 2.91, 2.91, 2.91]}, "guest's Bader charge, e": 0.16, "guest's Bader volume, Å³": 13.7, "guest's moment, μB": 3.44, "relaxation volume, Å³": 0.5, "atoms around the guest (x y z from it, Å)": "Al -1.55 1.55 -1.44; Al -1.55 -1.55 -1.44; Al 1.55 -1.55 -1.44; Al 1.55 1.55 -1.44; Al -1.55 1.55 1.66; Al 1.55 1.55 1.66; Al -1.55 -1.55 1.66; Al 1.55 -1.55 1.66; Os 0.00 0.00 -2.86; Os 0.00 2.91 0.13; Os -2.91 0.00 0.13; Os 0.00 -2.91 0.13; Os 2.91 0.00 0.13"}, "the highest saddle, in r²SCAN": {"on a hop in which": "an atom of Os moves 3.04 Å", "that atom's nearest atoms' distances, Å": {"Al": [2.4, 2.4, 2.4, 2.41]}, "guest's nearest atoms' distances, Å": {"Al": [2.64, 2.64, 2.66, 2.67, 2.67, 2.67, 2.7, 2.7], "Os": [2.86, 2.86, 2.93, 2.99, 2.99, 3.41]}, "guest's Bader charge, e": 0.19, "guest's Bader volume, Å³": 13.3, "guest's moment, μB": 3.38, "relaxation volume, Å³": 3.7, "atoms around the guest (x y z from it, Å)": "Al -1.48 1.58 1.51; Al -1.48 -1.58 1.51; Al -1.49 1.53 -1.59; Al -1.49 -1.53 -1.59; Al 1.40 -1.71 1.49; Al 1.40 1.71 1.49; Al 1.63 1.53 -1.51; Al 1.63 -1.53 -1.52; Os 0.07 0.00 2.86; Os -2.86 0.00 -0.02; Os 0.12 0.00 -2.92; Os 0.03 -2.98 -0.09; Os 0.03 2.98 -0.09; Os 3.09 0.00 1.44"}, "path": {"about": "Energies here are r²SCAN's with the quicker settings, over form A, which is the lowest with the final ones. These hops can be repeated without end, and each round advances the guest by 2.12 Å along [1 1 0] on average.", "forms": {"A": {"energy, eV": 0.0, "form": "The guest is on a site of Os, 0.11 Å from its centre. Empty site: Os (3.1 Å from the guest)."}, "B": {"energy, eV": 0.05, "form": "The guest is on a site of Os, 0.02 Å from its centre. Empty site: Os (4.2 Å from the guest)."}, "C": {"energy, eV": 0.88, "form": "The guest is on a site of Al, 0.1 Å from its centre. Empty or shared site: Os (2.5 Å from the guest). An atom of Al (2.6 Å from the guest) stands on a site of Os."}}, "hops": [{"from": "A", "to": "B", "in which": "an atom of Os moves 3.04 Å", "top, eV": 3.04}, {"from": "B", "to": "C", "in which": "an atom of Al moves 2.49 Å and the guest moves 2.48 Å", "top, eV": 2.41}, {"from": "C", "to": "C", "in which": "an atom of Al moves 2.44 Å and an atom of Al moves 2.44 Å", "top, eV": 2.24}, {"from": "C", "to": "B", "in which": "an atom of Al moves 2.49 Å and the guest moves 2.48 Å", "top, eV": 2.41}, {"from": "B", "to": "A", "in which": "an atom of Os moves 3.04 Å", "top, eV": 3.04}]}, "notes_on_the_results": {"doubts": ["A host atom's hop limits the path, and atoms can take wrong sites well under its top. Cycles with two host atoms on wrong sites weren't tried, so the barrier is an upper bound."]}, "run_times": ["r²SCAN relaxation of the perfect supercell, in our DFT code (108 atoms): 31 s on 16 vCPUs (AMD EPYC).", "r²SCAN single points at the full cutoff, on the fine mesh with a search for lower electronic states, and on the coarse mesh, in our DFT code, 8 runs (107 to 108 atoms): 34 to 45 s each on one H100.", "single points in PBEsol, RPBE, optB86b-vdW, in our DFT code, 4 runs (107 to 108 atoms): 16 to 98 s each on one H100.", "relaxations of a reference crystal or molecule in each functional, in our DFT code, 8 runs (1 to 2 atoms): 6 to 145 s each on 8 vCPUs (AMD EPYC, Intel Xeon).", "a search for forms and paths with the learned potential PET-MAD-S 1.6, which only proposes structures (107 atoms): 531 s on 8 vCPUs (Intel Xeon).", "a stretch of the search for the lowest path, which is many r²SCAN relaxations and elastic bands, in our DFT code (107 atoms): 124 s on one H100.", "a search for single sites' forms with the learned potential PET-MAD-S 1.6, which only proposes structures, 2 runs (107 to 108 atoms): 101 to 306 s each on 4 vCPUs (AMD EPYC, Intel Xeon).", "r²SCAN relaxations of one site, in our DFT code, 2 runs (107 to 108 atoms): 28 to 221 s each on 8 vCPUs (AMD EPYC)."]}